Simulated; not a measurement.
{"formula": "NaBa3RhO6", "space_group": "R-3c", "property": "orbital make-up of the electronic states", "method": {"name": "r²SCAN, with Löwdin's projections of the states", "program": "our DFT code", "known_error": "In our tests on 61 crystals, our DFT code and VASP agreed within 0.05 eV on a centre and 1 point on a share nine times in ten, but another choice of orbitals often changes a share by 10 to 60% of itself, and typically moves a centre by 0.1 eV, or by 0.3 for an early metal's d and 0.7 for a metal's p."}, "notes": ["Our DFT code projects the states on free atoms' orbitals, made orthogonal by Löwdin's method, and our own script averages over energy, so counts and shares are approximate.", "A shell's centre is the mean energy of the middle 80% of its filled states, over all its element's atoms, and its marks are the means around their 10% and 90% points. Its count includes its share of the bonds, so a formally empty shell has one too.", "What a shell has below the lowest energy that is counted, as in the 2s bands of N, O and F, is left out, so its count can be short.", "Energies are from the Fermi level, and states are counted down to −12 eV, or −17 for Ba 5p. A shell may have gaps between its marks, so its centre is a mean and needn't be a level. Weight in a distant band can pull a mark far out, and the centre too.", "Densities of states are of both spins, and are converged to about 5%, except beside narrow peaks and in dips. Those at the Fermi level are averaged over about 0.1 eV, so beside a steep edge they take in its tail.", "The rest of the states lies in shells that aren't named, such as most elements' outer s, or in no orbital, as between the atoms. Most metals' empty p shells aren't projected on, so their neighbours' counts and shares take in part of that weight.", "The empty d shell of Ba is projected on for the shares, and not for the counts.", "The d shell of Ba is wide enough to take in part of the neighbours' states, so its weight at the Fermi level can be too high.", "These states are calculated without spin–orbit coupling, which would split Ba 5p.", "The remaining notes are on the crystal's structure and ground state.", "Without a U, r²SCAN can turn an insulating oxide or halide with moments into a metal.", "r²SCAN can give a metal moments that are too large, or that the real one lacks, and can choose the wrong order."], "caution": "The crystal's structure or ground state is in some doubt; see the notes after the results.", "values": {"filled_shells": {"Ba 5p": {"electrons_per_atom": 5.8, "centre_eV": -11.5, "lower_mark_eV": -11.9, "upper_mark_eV": -10.3}, "Rh 4d": {"electrons_per_atom": 6.7, "centre_eV": -4.23, "lower_mark_eV": -5.6, "upper_mark_eV": -0.6}, "O 2p": {"electrons_per_atom": 5.2, "centre_eV": -2.44, "lower_mark_eV": -4.9, "upper_mark_eV": -1.1}}, "states_at_the_fermi_level_per_eV_per_atom": 0.13, "mean_states_per_eV_per_atom_in_ranges_from_the_fermi_level": {"−1.5 to 0 eV": 0.61, "−0.3 to 0 eV": 0.28, "0 to 0.3 eV": 0.34, "0 to 1.5 eV": 0.12}, "shares_at_the_fermi_level_percent": {"Rh 4d": 46, "O 2p": 44, "Ba 5d": 6, "the rest": 4}, "states_at_the_fermi_level_per_eV_per_atom_of_its_element": {"Ba 5d": 0.027, "Rh 4d": 0.64, "O 2p": 0.1}}, "structure": {"cell": {"a": 10.116, "c": 11.875}, "sites": [["Na", "6a", 0, 0, 0.25], ["Ba", "18e", 0.3582, 0, 0.25], ["Rh", "6b", 0, 0, 0], ["O", "36f", 0.0173, 0.1674, 0.4012]], "relaxed_in": "r²SCAN", "starting_structure": "a calculated one from the Open Quantum Materials Database"}, "ground_state": {"method": "r²SCAN", "program": "our DFT code", "energy_above_hull_meV_per_atom": 0, "magnetic_order": "ferromagnetic"}, "notes_on_the_results": {"notes": ["Within 1.5 eV of the Fermi level the density of states, per eV and atom and averaged over about 0.1 eV, is highest (1.37) at −1.35 eV. It stays above half of that from −2.38 to −0.93 eV, which reaches beyond those 1.5 eV. Within 1.5 eV of the Fermi level it is lowest (0.000) at +1.45 eV.", "The remaining notes are on the crystal's structure and ground state.", "A distortion to a lower symmetry strains the crystal by up to 0.4% and shifts atoms by up to 0.05 Å, which is averaged out in the structure that is given.", "The ground state leaves out spin–orbit coupling, which is strong on Rh, and can change or remove the moments, and with them the order and any gap."]}, "run_times": {"this_property": ["Our DFT code, r²SCAN single point with density of states, 2 runs (44 atoms, 80 k-points, 490-point k-mesh for the density of states, spin-polarised): 12 to 17 min each on 16 vCPUs (Intel Xeon).", "Of these, the runs added for the analysis of the shells (methods run: r²SCAN) used 4.6 vCPU-hours.", "Of these, the runs added for the analysis of the Fermi level (methods run: r²SCAN) used 3.3 vCPU-hours.", "A calculation may also rest on runs that weren't added for it."]}}